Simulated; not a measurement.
{"formula": "MnBr2", "space_group": "P-3m1", "property": "relaxed structure and ground state", "method": {"name": "HSEsol", "program": "dft", "in_general": "The crystal is relaxed with density functional theory in a plane-wave PAW code, using HSEsol, a hybrid of PBEsol with a quarter of exact exchange at short range, with spin. DFT starts from a learned potential's guess (PET-MAD or PET-OMat) where that lies near the starting structure, and from the starting structure too where the guess goes far. A few collinear magnetic orders are tried wherever a moment survives, and the relaxation keeps the starting symmetry unless such an order lowers it. All this is at 0 K, for perfectly ordered crystals, without zero-point energy, spin–orbit coupling, a Hubbard U or long-range dispersion forces. Here r²SCAN relaxes each crystal first and searches its magnetic orders. HSEsol then relaxes it again on a coarser k-mesh, and its energy is corrected to the usual mesh by the change that r²SCAN shows between the two. In HSE06, where we tested it, that leaves an error of about 2 meV per atom in an insulator, and up to 20 in a metal. Where both functionals give a crystal no moments and a gap of over 0.15 eV, and r²SCAN shows that the coarser mesh displaces its structure, that is corrected in the same way.", "caveats": ["HSEsol keeps HSE06's screening length, which HSE06's authors chose partly by its agreement with 13 solids' measured band gaps, and this crystal may have been among them."]}, "values": {"volume_Å3_per_atom": 27.89, "density_g_per_cm3": 4.26, "formation_energy_eV_per_atom": -1.327, "band_gap_eV": 4.54, "least_direct_gap_eV": 4.58, "magnetic_order": "antiferromagnetic", "net_spin_moment_μB_per_formula_unit": 0.0, "largest_atomic_spin_moment_μB": 4.53}, "structure": {"cell": {"a": 3.835, "c": 6.568}, "sites": [["Mn", "1a", 0, 0, 0], ["Br", "2d", "1/3", "2/3", 0.2277]], "relaxed_in": "HSEsol", "starting_structure": "a calculated one from the Materials Project", "before_relaxation": {"space_group": "P-3m1", "cell": {"a": 3.871, "c": 6.483}, "sites": [["Mn", "1a", 0, 0, 0], ["Br", "2d", "1/3", "2/3", 0.2321]]}}, "notes_on_the_results": {"notes": ["Relaxed MnBr₂: space group P-3m1, 3 atoms in the primitive cell, 27.89 Å³ per atom, 4.26 g/cm³", "Neighbours: Mn has 6 Br at 2.67 Å [MnBr₆ octahedron]. Br has 3 Mn at 2.67 Å. The shortest Mn–Mn distance is 3.84 Å.", "The strongest bonds, judged by their lengths, form layers, and the shortest contact between those is Br–Br at 4.21 Å.", "DFT ends in this structure both from the starting structure and from a learned potential's guess.", "Formation energy: −1.327 eV per atom, from antiferromagnetic δ-Mn (space group Im-3m, not its usual form) and solid Br₂ (space group Cmce).", "Magnetism: antiferromagnetic, with no net moment. Spins are opposed in 2/3 of the Mn–Mn pairs at 3.84 Å. The moments within atomic spheres, whose radii are about 0.4 of each atom's shortest bond and so grow with it, are Mn ±4.53 μB. r²SCAN searched the magnetic orders from six collinear starts, and its best with opposed spins was then relaxed in HSEsol, as were parallel spins. In HSEsol it lies 5.0 meV per Mn below them. The hybrid's coarser k-mesh shifts r²SCAN's own difference between the two by 3 meV per Mn, and may shift the hybrid's by much of that. So that difference isn't given as the energy between orders. In r²SCAN itself, the best order with opposed spins lies 2.8 meV per Mn below parallel spins.", "r²SCAN had relaxed the crystal to 28.11 Å³ per atom.", "Band gap (HSEsol): 4.54 eV, indirect. The least direct gap is 4.58 eV. That is in the zone of the magnetic cell, which is 4 times as large as the crystal's primitive cell and folds its bands. On this structure r²SCAN's gap is 3.06 eV, and its least direct gap is 3.09 eV."]}, "run_times": {"this_calculation": ["r²SCAN single point, 16 runs (spin-polarised): from 3 s (3 atoms, 4×4×4 k-mesh) to 8 s (12 atoms, 36 k-points, light settings) on 4 vCPUs, summing to 78 s.", "r²SCAN single point (12 atoms, 120 k-points, spin-polarised): 6 s on 16 vCPUs (AMD EPYC).", "r²SCAN relaxation, 4 runs (3 atoms, spin-polarised): from 4 s (75 k-points, 2 steps) to 11 s (576 k-points, 3 steps) on 4 vCPUs, summing to 29 s.", "r²SCAN relaxation, 2 runs (spin-polarised): 18 s (6 atoms, 288 k-points, 6 steps) and 25 s (12 atoms, 144 k-points, 4 steps) on 16 vCPUs.", "HSEsol single point, 4 runs (spin-polarised): from 8 s (3 atoms, 4×4×4 k-mesh) to 1.7 min (12 atoms, 16 k-points) on 16 vCPUs, summing to 3.3 min.", "PBEsol+U single point, 2 runs (spin-polarised): 3 s (3 atoms, 36 k-points) and 4 s (12 atoms, 9 k-points) on 4 vCPUs (Intel Xeon).", "HSEsol relaxation, 2 runs (spin-polarised): 56 s (3 atoms, 4×4×4 k-mesh, 8 steps) and 7.0 min (12 atoms, 16 k-points, 7 steps) on 16 vCPUs (Intel Xeon).", "r²SCAN single point with band energies, 3 runs (12 atoms, 120 k-points, spin-polarised): from 8 s (bands at 10 k-points) to 12 s (bands at 69 k-points) on 16 vCPUs (AMD EPYC), summing to 30 s.", "HSEsol single point with band energies (12 atoms, 18 k-points, bands at 5 k-points, spin-polarised): 2.0 min on 16 vCPUs (AMD EPYC).", "Together these used 4.0 vCPU-hours."]}}